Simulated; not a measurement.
{"formula": "Sc2W3Si4", "space_group": "P2_1/c", "property": "Bader charges", "method": {"name": "r²SCAN, with Bader's analysis of the density", "program": "our DFT code", "known_error": "In our tests on over 100 crystals, our DFT code's and VASP's mean charges of an element differed by 0.01 e in the median, and by about 0.3 e at most, in perchlorates, where our DFT code's match a calculation with all the electrons."}, "notes": ["Sites are numbered by element in the order of the structure's list, and are given only where an element's atoms differ by 0.05 e or more.", "A Bader charge is not an oxidation state: in a salt it's usually smaller, and in an alloy it also counts how the atoms share the space.", "Our own script averages the atoms' charges, and gives any maximum of the density on a bond between two like atoms of a non-metal or metalloid to those atoms.", "Electrons between the atoms, as in an electride, count as an atom's unless the density has a maximum there.", "The values leave out spin–orbit coupling."], "caution": "The crystal's structure or ground state is in some doubt; see the notes after the results.", "values": {"mean_charges_e": {"Sc": 1.52, "W": 0.08, "Si": -0.82}, "charges_of_unlike_sites_e": {"W1": 0.15, "W2": 0.04, "Si1": -0.75, "Si2": -0.89}, "mean_basin_volumes_Å3": {"Sc": 10.6, "W": 17.2, "Si": 16.7}}, "structure": {"cell": {"a": 6.671, "b": 6.749, "c": 6.551, "beta": 108.74}, "sites": [["Sc", "4e", 0.3094, 0.1705, 0.439], ["W", "2a", 0, 0, 0], ["W", "4e", 0.2525, 0.6636, 0.2532], ["Si", "4e", 0.0027, 0.1312, 0.6284], ["Si", "4e", 0.4152, 0.5396, 0.6404]], "relaxed_in": "r²SCAN", "starting_structure": "a calculated one from the Alexandria database"}, "ground_state": {"method": "r²SCAN", "program": "our DFT code", "energy_above_hull_meV_per_atom": 12, "magnetic_order": "none"}, "notes_on_the_results": {"notes": ["The remaining notes are on the crystal's structure and ground state.", "The crystal lies 12 meV per atom above another structure of this formula, one from the Materials Project in space group Pnma."]}, "run_times": {"this_property": ["Our DFT code, r²SCAN single point with Bader charges (18 atoms, 336 k-points): 30 s on 16 vCPUs (AMD EPYC)."]}}